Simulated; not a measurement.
{"formula": "PrRuSi", "space_group": "P4/nmm", "property": "electric field gradients and quadrupole couplings", "method": {"name": "r²SCAN", "program": "our DFT code", "known_error": "In our tests on 74 crystals, 83 quadrupole couplings of various elements lay typically 10% from the measured ones, and within 25% four times in five, though small ones can be far off."}, "notes": ["The gradients are for atoms at rest. Vzz is the tensor's principal value of largest size. A coupling is the size of eQVzz/h, for the isotope's tabulated quadrupole moment Q (Stone, IAEA, INDC(NDS)-0833, 2021).", "In our tests on five metals of lanthanides with 4f in the core, each relaxed in both codes, our DFT code's and VASP's gradients at atoms other than the lanthanide and Pt differed by up to a quarter, and small ones and their asymmetries by more.", "Any hyperfine field from the 4f moments of Pr is left out.", "The remaining notes are on the crystal's structure and ground state.", "Pr is calculated as trivalent, with its 4f electrons held in the core, so their moment and levels are left out. Its PAW file is pslibrary's, regenerated with an added f projector that was set by agreement with VASP."], "caution": "Some of these results are doubtful; see the notes after them.", "values": {"sites": {"Pr": {"Vzz_1e21_V_per_m2": null}, "Ru": {"Vzz_1e21_V_per_m2": 5.23, "asymmetry": 0.0, "Vzz_axis": "along c", "isotope": "101Ru", "quadrupole_coupling_size_MHz": 58.2, "highest_NQR_line_MHz": 17.5}, "Si": {"Vzz_1e21_V_per_m2": 0.46, "asymmetry": 0.0}}}, "structure": {"origin_choice": 2, "cell": {"a": 4.221, "c": 7.083}, "sites": [["Pr", "2c", 0.25, 0.25, 0.3181], ["Ru", "2a", 0.75, 0.25, 0], ["Si", "2c", 0.25, 0.25, 0.8338]], "relaxed_in": "r²SCAN", "starting_structure": "a measured one from the Crystallography Open Database"}, "ground_state": {"method": "r²SCAN", "program": "our DFT code", "energy_above_hull_meV_per_atom": 0, "magnetic_order_without_4f_moments": "none"}, "notes_on_the_results": {"notes": ["In 10²¹ V/m², Vzz comes out as −6.08 (asymmetry 0.00) at Pr. That isn't given as a value, since the 4f electrons are frozen as a round shell, which leaves out their own gradient.", "By Löwdin's projections, Ru's d orbitals hold 7.50 electrons, and dxy + dx²−y² − (dxz + dyz)/2 − dz² is −0.21, with z along the axis of Vzz. These counts move charge from anions to cations, so they compare only between sites with like neighbours, and to about 0.03 electron. A positive imbalance makes Vzz more positive, but uneven p orbitals, which aren't counted, often outweigh it.", "At Si, a coarser mesh of k-points may change the gradient by up to a quarter, or by 0.04 × 10²¹ V/m² where it is small."]}, "run_times": {"this_property": ["Our DFT code, r²SCAN single point with electric field gradients (6 atoms, 3,150 k-points): 9 s on 16 vCPUs (AMD EPYC).", "Our DFT code, r²SCAN single point with electric field gradients (6 atoms, 1,452 k-points): 19 s on 4 vCPUs (AMD EPYC).", "Our DFT code, r²SCAN single point (6 atoms, 720 k-points): 14 s on 4 vCPUs (AMD EPYC).", "Together these used 4.6 vCPU-minutes."]}}